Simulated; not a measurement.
{"formula": "MnSnWO6", "space_group": "P-31c", "property": "refractive index and optical absorption", "method": {"name": "r²SCAN+U by independent particles, moved to HSE06's gap, without excitons, local fields, phonons or spin–orbit coupling", "program": "dft", "known_error": "We have no test on magnets, and in our tests on 54 other crystals with direct gaps over 1.2 eV, it missed the refractive index measured below the gap by 3% on average."}, "notes": ["In a magnet one shift for all transitions is crude, and those within an ion's own shell, which colour many such crystals, are missing. If p, d or f levels of W form a band edge, spin–orbit coupling mixes them, which can brighten a weak or forbidden transition, though not one that parity forbids, and can shrink the spread between polarisations.", "The onsets share the error of HSE06's gap. In our tests on 44 magnetic insulators of 3d metals, HSE06 missed the measured gap, mostly an edge of absorption, by 0.7 eV on average, and was usually too wide.", "The remaining notes are on the crystal's structure and ground state.", "In our tests on oxides of divalent Mn or Ni, the gap in r²SCAN with a U was mostly too narrow, by up to 1.8 eV.", "r²SCAN+U can choose the wrong magnetic order, or give one to a crystal that really has none."], "structure": {"cell": {"a": 5.237, "c": 9.179}, "sites": [["Mn", "2b", 0, 0, 0], ["Sn", "2c", "1/3", "2/3", 0.25], ["W", "2d", "2/3", "1/3", 0.25], ["O", "12i", 0.0192, 0.367, 0.6341]], "relaxed_in": "r²SCAN+U (U = 1.7 eV on Mn and 3 eV on W)", "starting_structure": "a calculated one from the Alexandria database"}, "values": {"refractive_index_at_long_wavelengths": 2.2, "electronic_permittivity": 4.83, "refractive_index_at_589_nm": 2.31, "refractive_index_at_589_nm_by_polarisation": {"across c": 2.36, "along c": 2.2}, "birefringence_at_long_wavelengths": 0.143, "birefringence_at_589_nm": 0.164, "abbe_number": 13, "onset_of_direct_absorption_at_1_per_μm_eV": 3.01, "onset_above_band_gap_eV": 0.15, "onset_of_direct_absorption_at_10_per_μm_eV": 3.32, "direct_absorption_at_589_nm_per_μm": 0, "efficiency_of_an_ideal_solar_cell_0.5_μm_thick_by_direct_absorption_percent": 4.2}, "ground_state": {"method": "r²SCAN+U", "program": "dft", "energy_above_hull_meV_per_atom": 155, "magnetic_order": "antiferromagnetic"}, "notes_on_the_results": {"notes": ["Every transition is moved up by 0.78 eV, which makes the least direct gap 3.00 eV, as in HSE06. The band gap in HSE06 is 2.86 eV, and without phonons nothing is absorbed between the two.", "The transition across r²SCAN+U's least direct gap, at L, is weak: its Kane energy 2|p|²/m is 0.27 eV, as a mean over polarisations (0.41 across c and 0.00 along c). The first transition at that point whose mean Kane energy is 1 eV or more lies 2.05 eV higher.", "Some polarisation reaches 1 per μm at 3.00 eV, and at 3.17 eV all of them do, a spread of 0.17 eV. By axis, it is first reached at 3.00 eV across c and 3.17 eV along c.", "Up to 10 eV, the mean ε₂, smoothed by 0.1 eV, has peaks of 1.7 at 3.4 eV, 3.6 at 4.2 eV, 5.8 at 5.1 eV and 3.8 at 9.1 eV.", "Sunlight (AM1.5G) offers 2.7 mA/cm² above the band gap of 2.86 eV, of which a film 500 nm thick on a mirror, with no reflection at its front, absorbs 1.8 by direct transitions. With only the radiative loss of a perfect absorber with that gap, a film's efficiency would be 4.2%."]}, "run_times": {"this_property": ["HSE06 single point with band energies (18 atoms, 48 k-points, bands at 2 k-points, spin-polarised): 53 s on 16 vCPUs (AMD EPYC).", "r²SCAN+U single point with independent-particle optics, 2 runs (18 atoms, 196 k-points, spin-polarised): 24 s (1 k-point for the optics, 46 empty bands) and 7.9 min (70 empty bands, k·p interpolation between the k-points) on 16 vCPUs (AMD EPYC).", "Together these used 2.5 vCPU-hours."]}}